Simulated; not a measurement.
{"step": "CHNC* → CH* + CN*", "face": "Ni(111)", "about": "Part of a network of reactions for the thermal atomic layer deposition of Ni on itself. The slab was cut from the crystal at rev-vdW-DF2's lattice (a = 3.497 Å), and is 6.1 Å thick, with its lowest 50% of atoms held. It's a magnet in rev-vdW-DF2, with up to 0.7 μB on an atom, and the learned potentials that proposed its structures take no spin. In rev-vdW-DF2's tests of this slab with Cl, CO and an adatom, a finer k-mesh than the energies' moved an energy of adsorption by up to 0.01 eV (0.8%), a wider cell (where the site was the same) by 0.007 eV (0.4%), and more held layers by 0.01 eV (0.6%), where the percentages are of those energies' mean size. r²SCAN+rVV10 makes the clean slab a stronger magnet than rev-vdW-DF2 does (0.81 μB an atom against 0.65), and can stand apart on it: counted from CH₄ and H₂, it puts a C atom 0.48 eV higher, against at most 0.13 on the pure metals without spin.", "method": "Plane-wave PAW DFT in our DFT code. rev-vdW-DF2 made the structures and vibrations, from starts that learned potentials proposed, and r²SCAN+rVV10, optB88-vdW and RPBE are single points on those structures. optB88-vdW is close kin to rev-vdW-DF2, so their agreement shows little, and RPBE has no dispersion, so it binds large fragments too weakly. A star marks what is adsorbed. Each fragment is alone in its cell on a clean face, where a film that grows is crowded and rough. Energies are electronic, with no zero-point energy unless they say so. The slab is Ni64, with its lowest 32 atoms held, in a cell of 0.85 nm² by 22.5 Å, with a dipole correction. Its k-mesh is 2×2 shifted for structures and 3×3 shifted for energies, which are extrapolated from a Gaussian smearing of 0.2 eV. Each energy had a search for lower electronic states. rev-vdW-DF2's also tested for a magnet, and the other methods have spin only where it found one. Wavenumbers are with the slab held still, so by the reduced mass the stretch of a bond to one of its atoms is too low, by up to about half where that atom is much the lighter. Reactants and products are each at their lowest found, and apart, from runs that aren't among those timed here. Atoms count as bonded within 1.22 times the sum of their covalent radii plus 0.1 Å, and hollows of different stacking aren't told apart.", "search": "The learned potential PET-MAD began 18 scans and 40 guesses with the bonds half made, and refined the lowest, which it also tried at 24 other places. Another learned potential climbed from 32 copies of the lowest tops. DFT tried 3 of the lowest paths, and a lower one may exist. Moves between sites and conformers are taken to be faster than the step. One calculator jumped between all these structures, which is the likely cause of any warning on its trajectory's energy.", "known_errors": ["Against 15 barriers of small molecules on Ru, Rh, Ir and NiAl, derived from measurements (three are those of functionals that match molecular beams, one of them RPBE), the mean absolute error was 0.41 eV (46% of the mean size) in rev-vdW-DF2, 0.50 (55%) in r²SCAN+rVV10, 0.35 (39%) in optB88-vdW and 0.16 (18%) in RPBE. On average rev-vdW-DF2 put the 7 from the gas 0.56 eV (77%) too low, the 5 splittings on the surface 0.29 eV (31%) too low and the 3 recombinations 0.28 eV (22%) too high. In rev-vdW-DF2, 29 differences between them of over 0.2 eV (0.87 on average) were 58% off, and 86% had the right sign. So rev-vdW-DF2 missed our pass mark (0.2 eV and 25%, with differences under 50% off and 85% right in sign). RPBE met it. Trends between faces are barely tested. No measured case had a halogen, a precursor or a large ligand, or was on Mo or a silicide.", "A random 162 steps were searched again on PET-MAD alone, about three times as hard and from another seed. In rev-vdW-DF2 its top was over 0.1 eV lower (about 14% of a typical barrier) in 24, and that much higher in 11. Only 10 of the lower ones were converged saddles that lead to the products, and those were at most 0.5 eV lower.", "As a test of the program alone, VASP made r²SCAN+rVV10 single points on the same structures for 1099 steps of smaller fragments without spin. Its barriers differed from our DFT code's by a mean 0.004 eV (0.6% of their mean size), and by at most 0.03."], "outcome": "The top is a saddle that was converged on DFT's forces, with a negative curvature along its mode. DFT relaxations from its two sides gave the structures before and after it. Those could stop at 0.05 eV/Å, so either may be a shelf and no true minimum.", "top_above_the_reactants_eV": {"rev-vdW-DF2": 0.4, "r²SCAN+rVV10": 0.4, "optB88-vdW": 0.38, "RPBE": 0.38, "range": "0.02 eV, 5% of their mean size (0.02 eV without RPBE)"}, "reaction_energy_eV": {"rev-vdW-DF2": -0.69, "r²SCAN+rVV10": -0.89, "optB88-vdW": -0.71, "RPBE": -0.67, "range": "0.22 eV, 30% of their mean size (0.20 eV without RPBE)", "signs": "agree"}, "rates": {"about": "By transition-state theory, at kT/h over the highest in free energy of the top and the two sides, with no tunnelling, diffusion or count of equivalent paths. Where two fragments meet, a constant is per site, and is to be multiplied by both coverages. The adsorbate's atoms vibrate harmonically on a rigid slab, with imaginary modes and those under 50 cm⁻¹ raised to that, which understates the entropy of what is loosely bound.", "°C": [200, 300, 400], "forward": {"rev-vdW-DF2_zero_point_change_to_the_top_eV": -0.05, "rev-vdW-DF2_prefactor_over_the_top_at_300_°C_per_s": "1.3e+13", "log10_rate_constant_per_s": {"rev-vdW-DF2": [9.3, 10.0, 10.5], "r²SCAN+rVV10": [9.3, 10.1, 10.6], "optB88-vdW": [9.5, 10.2, 10.7], "RPBE": [9.5, 10.2, 10.7], "range": [0.2, 0.2, 0.2], "range_without_RPBE": [0.2, 0.2, 0.2]}}, "backward": {"rev-vdW-DF2_zero_point_change_to_the_top_eV": -0.02, "rev-vdW-DF2_prefactor_over_the_top_at_300_°C_per_s": "1.1e+13", "log10_rate_constant_per_s": {"rev-vdW-DF2": [1.5, 3.5, 5.0], "r²SCAN+rVV10": [-0.6, 1.8, 3.5], "optB88-vdW": [1.5, 3.5, 5.0], "RPBE": [1.9, 3.9, 5.3], "range": [2.5, 2.1, 1.8], "range_without_RPBE": [2.1, 1.7, 1.5]}}}, "in_rev-vdW-DF2": {"apart": {"CHNC*": "C to 3 Ni (×2); N to 1 Ni", "CH*": "C to 3 Ni", "CN*": "C to 3 Ni; N to 3 Ni"}, "along_the_path": {"before": {"eV_against_the_top_on_the_structures_mesh": -0.4, "parting_N2–C3_Å": 1.4, "bonded": "C to 3 Ni (×2); N to 1 Ni"}, "top": {"eV_against_the_top_on_the_structures_mesh": 0.0, "parting_N2–C3_Å": 1.82, "bonded": "C to 3 Ni (×2); N to 1 Ni"}, "after": {"eV_against_the_top_on_the_structures_mesh": -0.81, "parting_N2–C3_Å": 3.24, "bonded": "C to 3 Ni (×2)"}}, "at_the_top": {"bonds_to_the_slab_Å": {"C1–Ni(s)": [1.85, 1.94, 2.02], "N2–Ni(s)": [2.14], "C3–Ni(s)": [1.85, 1.94, 1.95]}, "own_bonds_Å": {"C1–N2": 1.24, "N2–C3": 1.82, "C3–H4": 1.1}, "bader_charge_e": -0.83, "bader_charges_e": {"C1": 0.36, "N2": -1.0, "C3": -0.3, "H4": 0.11}, "work_function_eV": {"clean": 5.33, "with_it": 5.38}, "d_band_centre_of_the_bonded_atoms_when_clean_eV": -1.46, "moment_of_the_cell_μB": {"clean": 41.45, "with_it": 39.29}, "largest_move_of_a_slab_atom_Å": 0.15, "wavenumbers_cm-1": "460i 149 256 271 364 385 424 535 623 1004 1561 3011", "structure_Å": "C1 0.00 0.00 1.30; N2 -0.60 0.76 2.08; C3 -1.22 2.30 1.34; H4 -1.53 2.73 2.30; Ni(s) -0.01 -1.39 0.09; Ni(s) -1.40 0.82 0.09; Ni(s) 1.25 0.76 0.03; Ni(s) -2.54 2.94 0.08; Ni(s) -0.04 2.96 0.08"}}, "run_times": ["a search for a fragment's poses with the learned potential PET-MAD (68 atoms): 399 s on 16 vCPUs (Intel Xeon).", "a search for a step's saddles with the learned potential PET-MAD (68 atoms): 1,109 s on 16 vCPUs (Intel Xeon).", "rev-vdW-DF2 search for a saddle and its ends in our DFT code, with the learned potential PET-MAD choosing the steps, 2 runs (68 atoms): 783 to 2,638 s each on 16 vCPUs (AMD EPYC, Intel Xeon).", "rev-vdW-DF2 relaxation of a slab in our DFT code (64 atoms): 78 s on 16 vCPUs (AMD EPYC).", "rev-vdW-DF2 single point on a slab in our DFT code, with a search for lower electronic states, 3 runs (64 to 68 atoms): 145 to 168 s each on 16 vCPUs (AMD EPYC, Intel Xeon).", "r²SCAN+rVV10 single point on a slab in our DFT code, with a search for lower electronic states, 2 runs (64 to 68 atoms): 550 to 896 s each on 16 vCPUs (Intel Xeon).", "optB88-vdW single point on a slab in our DFT code, with a search for lower electronic states, 2 runs (64 to 68 atoms): 158 to 402 s each on 16 vCPUs (AMD EPYC, Intel Xeon).", "RPBE single point on a slab in our DFT code, with a search for lower electronic states, 2 runs (64 to 68 atoms): 163 to 316 s each on 16 vCPUs (AMD EPYC, Intel Xeon).", "searches for saddles and their ends with a learned potential, and not DFT (68 atoms): 18 s on one shared H100.", "rev-vdW-DF2 force constants of an adsorbate by finite differences in our DFT code (68 atoms): 915 s on 16 vCPUs (Intel Xeon)."]}